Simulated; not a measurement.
{"formula": "ScZrPd2Zn2", "space_group": "P-3m1", "property": "optical response and colour of a metal", "method": {"name": "r²SCAN", "program": "dft", "known_error": "In our tests on 21 metals, its reflectance near 633 nm missed the measured one by 4 percentage points in the median, but by 19 to 28 in copper, TiN and AuAl₂, and in an earlier test by 38 in VN."}, "notes": ["The spectrum is that of independent particles, without local fields or spin–orbit coupling. The free electrons' damping isn't calculated, but taken as 0.1 eV. The transitions between bands are smeared by 0.1 eV, and their lifetimes, which would smooth peaks and dips, are left out.", "A reflectance is a flat surface's at normal incidence, and the colour is that of its mirror reflection in daylight. They and ε are means over polarisations. The film is free-standing and has that mean ε, and the sunlight is AM1.5G. The sphere is far smaller than the wavelength, and a value for a range is a mean over photon energy. The dip is the lowest clear local minimum from 390 to 750 nm, and its place is only rough.", "The lowest plasmon is taken as the first energy at which ε₁ rises through zero with an ε₂ under 2, or under 5 if that zero is sharp. The strongest peak of energy loss can lie far higher. Over 8 eV ε₁ often grazes zero, so the plasmon can be many eV wide, and another zero could have counted. Its energy hasn't been tested against measurement."], "structure": {"cell": {"a": 4.424, "c": 5.97}, "sites": [["Sc", "1a", 0, 0, 0], ["Zr", "1b", 0, 0, 0.5], ["Pd", "2d", "1/3", "2/3", 0.2503], ["Zn", "2d", "1/3", "2/3", 0.7515]], "relaxed_in": "r²SCAN", "starting_structure": "a calculated one from the Alexandria database"}, "values": {"unscreened_plasma_energy_of_free_electrons_eV": 4.34, "least_unscreened_plasma_energy_over_polarisations_eV": 4.2, "polarisation_of_plasmon_and_onset": "none, as they are those of the mean ε", "lowest_plasmon_eV": 12.25, "interband_onset_eV": null, "reflectance_percent": {"450 nm": 48, "550 nm": 54, "633 nm": 53, "650 nm": 55}, "permittivity_at_633_nm": {"ε1": -3.6, "ε2": 16}, "dip_in_reflectance": {"wavelength_nm": 420, "reflectance_percent": 45}, "interband_ε2": {"0.5 eV": 92, "0.75 eV": 61, "1 eV": 43, "1.25 eV": 24, "1.5 eV": 17, "2 eV": 16, "3 eV": 10, "5 eV": 7.2}, "plasmonic_quality_−ε1/ε2_at_633_nm": 0.22, "colour_CIELAB": {"L*": 78, "a*": -4, "b*": 4, "C*": 6}, "sunlight_absorbed_by_an_opaque_piece_percent": 37, "daylight_through_a_10_nm_film_percent": 26, "width_of_hyperbolic_range_eV": 0.0, "absorption_of_a_small_sphere_in_water_um2_per_um3": {"400 to 700 nm": 19, "700 to 1350 nm": 5.7}, "mean_interband_ε2_from_800_to_2500_nm": 44}, "ground_state": {"method": "r²SCAN", "program": "dft", "energy_above_hull_meV_per_atom": 58, "magnetic_order": "none"}, "notes_on_the_results": {"notes": ["The free electrons' plasma energy is 4.34 eV (4.4 across c and 4.2 along c). With the transitions between bands, the lowest plasmon lies at 12.25 eV, where the mean ε₁ rises through zero and ε₂, with the free electrons' part, is 1.0.", "The mean ε₂ of the transitions between bands is already over 1 at 0.3 eV, the lowest energy that is looked at, so no onset is given. A clear window, in which it stays under 1 just above the plasmon, is looked for only where the plasmon lies under 5 eV.", "At 633 nm, by axis, ε is −2.1 + 11i across c and −6.7 + 27i along c. Depending on the polarisation, it reflects 48% across c and 63% along c, a contrast of 15 points.", "The absorption of a small sphere of it in water has no strong, clear peak between 0.5 and 5 eV, but rises to 67 μm² per μm³ by 5 eV. The sphere's plasmon needs ε₁ near −3.5 and a small ε₂.", "From 2.75 eV to 3.33 eV, ε₁ is negative for one polarisation and positive for another, and that is the widest of several such stretches. But to count as hyperbolic it has to be larger in size than ε₂ in both, and no such range is 0.05 eV wide. Within that stretch it comes nearest at 3.04 eV, where ε is 2.7 + 10i across c and −6.9 + 11i along c."]}, "run_times": {"this_property": ["r²SCAN single point with independent-particle optics (6 atoms, 800 k-points, 94 bands, k·p interpolation between the k-points): 69 s on 4 vCPUs (AMD EPYC)."]}}